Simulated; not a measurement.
{"material": "A free film of polar orthorhombic (Pca2₁) HfO2 with (100) faces, 6 layers of cations thick, in a 1×2 cell, at its crystal's own lattice, bare, doped with 1 × (2 Sc for Hf and 1 O vacancy) in the cell", "series": ["A free film of polar orthorhombic (Pca2₁) HfO2 with (100) faces, 6 layers of cations thick, in a 1×2 cell, at its crystal's own lattice, bare, doped with 1 × (a dopant's neutral group) in the cell. What changes is the dopant.", "A free film of HfO2, 6 layers of cations thick, with 4 in each, at its crystal's own lattice, doped with 1 × (2 Sc for Hf and 1 O vacancy) in the cell. What changes is the phase and its face.", "A free film of a compound in the phase polar orthorhombic (Pca2₁) with (100) faces, 6 layers of cations thick, in a 1×2 cell, at its crystal's own lattice, bare, doped with 1 × (2 Sc for the host's cation and 1 O vacancy) in the cell. What changes is the compound."], "method": "Plane-wave PAW DFT in VASP 6.6.1, with static nuclei and a 600 eV cutoff, on a neutral periodic film of Hf22Sc2O47 with 14 Å of vacuum and a dipole correction. It was cut from the crystal's r²SCAN+rVV10 structure (indexed on a cell of 5.225, 5.015 and 5.038 Å at 90.0°, 90.0° and 90.0°), with a face of 5.015 × 10.076 Å at 90.0°. Energies are on a 2×1 k-mesh that is shifted off Γ. Levels are on a 2×1 one with Γ, which can miss a band's edge, and so are HSE06's energies, as differences from r²SCAN+rVV10's. One-shot HSE06 is HSE06's energy and levels on r²SCAN+rVV10's orbitals, without self-consistency. There is no vibrational energy, substrate or electrode. The cell has 24 cation sites, 4 in each layer, so the dopants aren't dilute. At each depth the learned potential PET-MAD, with an electrostatic term of ours, searched their sites and surroundings, from the undoped film's r²SCAN+rVV10 structure. The dopants stay in the named layers of cations, or for an anion beside them, and anything that only balances their charge may lie about a layer further. The middle is only 2 layers under a face's, so it isn't the bulk. It is both central layers, which dopants may share, so the sign of the vacuum's step there can depend on which the search took. r²SCAN+rVV10 relaxed the lowest few, with every atom free and steps from PET-MAD, and the other functionals' values are single points on the lowest that keeps the phase, or failing that the lowest. For the solution energy the undoped film takes up 2 cations of bixbyite Sc2O3 and gives off 2 cations of monoclinic HfO2. By our own mark, a doped film keeps its phase if the bonds of the half of its cations that lie furthest from the dopants are, as vectors, within 0.16 Å of the undoped film's on average.", "known_errors": ["r²SCAN+rVV10's segregation energies, against 4 estimated from annealed surfaces (Y in ZrO2 and Al2O3, Ca in MgO and Mg in Al2O3): 143% off on average (our mark is 50%), and 3 are too large in size; 4 of 4 have the right sign. This missed our marks. Their trends across dopants, and the solution energies, are unchecked.", "The crystals' ionisation energies in HSE06, one-shot or self-consistent, against 9 from photoemission on oxides and GaN: 7% off on average (our mark is 10%), and 3 are too large in size; the changes between them are 71% off (mark 50%), and 24 of 27 go the right way. This missed our marks.", "A search with twice the effort, from another seed, found a lower form, by over 0.05 eV a cell, in 3 of 35 of the dopants' depths that keep their phase. The largest gain was 1.05 eV a cell, or 70% of their mean solution energy.", "In PBEsol, Quantum ESPRESSO's energies for each area differ from VASP's by 1.1% on average, in 82 of our bare films.", "On average over the 348 of our bare HfO2 films that had both, one-shot HSE06 differs from self-consistent HSE06 by 0.3% in the energy for each area, +0.05 eV (+0.6%) in the ionisation energy and +0.13 eV (+2.5%) in the gap.", "Another code, our DFT code, with its own PAW files, puts the polar, antipolar and tetragonal crystals' r²SCAN+rVV10 energies over the monoclinic's within 2.1 meV per cation of VASP's, and within 3.5%.", "A dopant's own empty level may be further off. One-shot gaps are wider than self-consistent ones by 10% in TiO2, 32% in CeO2, and within 5% of them in our other compounds that had both.", "A doped film often has several nearly tied forms, and which is lowest can change the vacuum's step by 1 eV, or as much as its whole size."], "doubts": ["Some of these results are doubtful; see the notes after them."], "thickness_at_the_crystal's_density_nm": 1.57, "segregation_energy_eV_per_Sc": {"about": "The film's energy with the dopants there, over that with them in its middle.", "in the top layer": {"r²SCAN+rVV10": -0.698, "r²SCAN": -0.633, "PBEsol": -0.653, "LDA": -0.761, "one-shot HSE06": -0.596, "methods_agree_on_the_sign": "yes"}, "in the second layer": {"r²SCAN+rVV10": -0.154, "r²SCAN": -0.13, "PBEsol": -0.133, "LDA": -0.153, "one-shot HSE06": -0.119, "methods_agree_on_the_sign": "yes"}}, "about_the_edges": "Against the vacuum beside each face. The film's own edges are its last filled and first empty levels, wherever in the film they lie.", "the_undoped_film's_own_edges_eV": {"r²SCAN+rVV10": {"top": {"ionisation_energy": 7.66, "electron_affinity": 3.38}, "bottom": {"ionisation_energy": 7.66, "electron_affinity": 3.38}, "gap": 4.29}, "one-shot HSE06": {"top": {"ionisation_energy": 8.44, "electron_affinity": 2.91}, "bottom": {"ionisation_energy": 8.43, "electron_affinity": 2.9}, "gap": 5.53}}, "about_the_sites": "Coordinations are Hoppe's effective ones, with their weighted bond lengths, and charges are Bader's. A vacancy's place is the undoped film's O site that is left over when the others are paired with the doped film's anions. Those often move so that two or more sites share the vacancy, and another of them, a few Å away, could then as well have been given.", "with_the_dopants": {"in the top layer": {"search": "PET-MAD relaxed 808 starts, of which 25 left the phase, and r²SCAN+rVV10 relaxed 3. Of PET-MAD's starts, 12 came from the forms that like dopants or hosts take. The others ended +0.20 and +0.38 eV from this one.", "r²SCAN+rVV10_change_in_the_bonds_far_from_them_A": 0.01, "that_change_in_each_layer_from_the_top_A": [0.52, 0.12, 0.03, 0.01, 0.01, 0.0], "solution_energy_eV_per_Sc": {"r²SCAN+rVV10": -0.043, "r²SCAN": -0.01, "PBEsol": -0.098, "LDA": -0.203, "one-shot HSE06": 0.005, "methods_agree_on_the_sign": "too close to tell"}, "change_from_the_undoped_film_in_the_top's_vacuum_over_the_bottom's_eV": {"r²SCAN+rVV10": -0.43, "r²SCAN": -0.43, "PBEsol": -0.43, "LDA": -0.42}, "the_film's_own_edges_eV": {"r²SCAN+rVV10": {"top": {"ionisation_energy": 7.25, "electron_affinity": 3.0}, "bottom": {"ionisation_energy": 7.67, "electron_affinity": 3.42}, "gap": 4.25}, "one-shot HSE06": {"top": {"ionisation_energy": 8.02, "electron_affinity": 2.6}, "bottom": {"ionisation_energy": 8.44, "electron_affinity": 3.03}, "gap": 5.42}}, "r²SCAN+rVV10_sites": [{"what": "Sc", "depth_under_the_top_layer_A": 0.05, "coordination": 3.8, "bond_A": 1.969, "bader_charge_e": 2.02}, {"what": "Sc", "depth_under_the_top_layer_A": 0.15, "distances_to_those_before_A": [3.69], "coordination": 4.2, "bond_A": 2.0, "bader_charge_e": 2.05}, {"what": "O vacancy", "depth_under_the_top_layer_A": -1.16, "distances_to_those_before_A": [2.75, 2.39]}]}, "in the second layer": {"search": "PET-MAD relaxed 808 starts, of which 101 left the phase, and r²SCAN+rVV10 relaxed 4. Of PET-MAD's starts, 12 came from the forms that like dopants or hosts take. The others ended +0.00, +0.04 (out of the phase) and +0.27 eV from this one.", "r²SCAN+rVV10_change_in_the_bonds_far_from_them_A": 0.02, "that_change_in_each_layer_from_the_top_A": [0.43, 0.36, 0.08, 0.02, 0.01, 0.01], "solution_energy_eV_per_Sc": {"r²SCAN+rVV10": 0.501, "r²SCAN": 0.493, "PBEsol": 0.423, "LDA": 0.405, "one-shot HSE06": 0.483, "methods_agree_on_the_sign": "yes"}, "change_from_the_undoped_film_in_the_top's_vacuum_over_the_bottom's_eV": {"r²SCAN+rVV10": -0.31, "r²SCAN": -0.31, "PBEsol": -0.29, "LDA": -0.28}, "the_film's_own_edges_eV": {"r²SCAN+rVV10": {"top": {"ionisation_energy": 7.36, "electron_affinity": 3.34}, "bottom": {"ionisation_energy": 7.67, "electron_affinity": 3.65}, "gap": 4.02}, "one-shot HSE06": {"top": {"ionisation_energy": 8.14, "electron_affinity": 2.88}, "bottom": {"ionisation_energy": 8.45, "electron_affinity": 3.19}, "gap": 5.25}}, "r²SCAN+rVV10_sites": [{"what": "Sc", "depth_under_the_top_layer_A": 2.78, "coordination": 5.4, "bond_A": 2.091, "bader_charge_e": 2.09}, {"what": "Sc", "depth_under_the_top_layer_A": 2.64, "distances_to_those_before_A": [3.66], "coordination": 5.3, "bond_A": 2.082, "bader_charge_e": 2.1}, {"what": "O vacancy", "depth_under_the_top_layer_A": 1.46, "distances_to_those_before_A": [2.15, 2.42]}]}, "in the middle": {"search": "PET-MAD relaxed 886 starts, of which 372 left the phase, and r²SCAN+rVV10 relaxed 4. Of PET-MAD's starts, 15 came from the forms that like dopants or hosts take. The others ended -0.17 (out of the phase), +0.09 and +0.23 eV from this one.", "r²SCAN+rVV10_change_in_the_bonds_far_from_them_A": 0.13, "that_change_in_each_layer_from_the_top_A": [0.02, 0.03, 0.09, 0.37, 0.41, 0.36], "solution_energy_eV_per_Sc": {"r²SCAN+rVV10": 0.655, "r²SCAN": 0.623, "PBEsol": 0.556, "LDA": 0.557, "one-shot HSE06": 0.602, "methods_agree_on_the_sign": "yes"}, "change_from_the_undoped_film_in_the_top's_vacuum_over_the_bottom's_eV": {"r²SCAN+rVV10": 0.27, "r²SCAN": 0.27, "PBEsol": 0.24, "LDA": 0.23}, "the_film's_own_edges_eV": {"r²SCAN+rVV10": {"top": {"ionisation_energy": 7.67, "electron_affinity": 3.68}, "bottom": {"ionisation_energy": 7.4, "electron_affinity": 3.4}, "gap": 4.0}, "one-shot HSE06": {"top": {"ionisation_energy": 8.45, "electron_affinity": 3.21}, "bottom": {"ionisation_energy": 8.18, "electron_affinity": 2.94}, "gap": 5.24}}, "r²SCAN+rVV10_sites": [{"what": "Sc", "depth_under_the_top_layer_A": 7.76, "coordination": 5.6, "bond_A": 2.099, "bader_charge_e": 2.11}, {"what": "Sc", "depth_under_the_top_layer_A": 7.64, "distances_to_those_before_A": [3.67], "coordination": 5.4, "bond_A": 2.09, "bader_charge_e": 2.08}, {"what": "O vacancy", "depth_under_the_top_layer_A": 9.01, "distances_to_those_before_A": [2.44, 2.22]}]}}, "r²SCAN+rVV10_structure_with_the_dopants_in_the_top_layer": {"cell_A": [[5.015, 0.0, 0.0], [0.0, 10.076, 0.0], [0.0, 0.0, 29.2]], "fractional_positions": {"O": "0.4677 0.5057 0.7608; 0.9532 0.2824 0.7588; 0.0456 0.7676 0.7556; 0.9319 0.0342 0.7019; 0.9419 0.5335 0.6981; 0.4866 0.2542 0.6872; 0.5001 0.7437 0.6862; 0.4671 0.9946 0.6765; 0.4673 0.4995 0.6703; 0.9783 0.2762 0.6654; 0.9852 0.7748 0.6618; 0.0638 0.0412 0.6112; 0.0642 0.5371 0.6083; 0.5463 0.2437 0.5958; 0.5458 0.7454 0.5945; 0.5419 0.9943 0.5861; 0.5394 0.4944 0.5837; 0.0690 0.2920 0.5704; 0.0711 0.7935 0.5703; 0.9394 0.0446 0.5207; 0.9407 0.5434 0.5196; 0.4667 0.2426 0.5053; 0.4703 0.7431 0.5045; 0.4690 0.9927 0.4960; 0.4702 0.4928 0.4948; 0.9410 0.7937 0.4803; 0.9387 0.2936 0.4801; 0.0673 0.0429 0.4306; 0.0672 0.5425 0.4300; 0.5390 0.2431 0.4159; 0.5398 0.7434 0.4155; 0.5362 0.9925 0.4042; 0.5356 0.4925 0.4036; 0.0658 0.7906 0.3908; 0.0654 0.2904 0.3907; 0.9519 0.0343 0.3392; 0.9527 0.5338 0.3388; 0.4782 0.2421 0.3280; 0.4791 0.7422 0.3277; 0.4819 0.9907 0.3096; 0.4826 0.4907 0.3091; 0.9595 0.7759 0.3013; 0.9584 0.2762 0.3011; 0.0082 0.0054 0.2460; 0.0088 0.5056 0.2457; 0.4968 0.2381 0.2393; 0.4979 0.7388 0.2392", "Hf": "0.2517 0.6299 0.7240; 0.7065 0.3922 0.7234; 0.7302 0.1149 0.6435; 0.7412 0.6179 0.6384; 0.2860 0.8732 0.6307; 0.2744 0.3679 0.6285; 0.2684 0.1169 0.5516; 0.2678 0.6190 0.5501; 0.7420 0.8681 0.5397; 0.7399 0.3674 0.5393; 0.7377 0.1180 0.4610; 0.7388 0.6181 0.4604; 0.2715 0.8675 0.4498; 0.2698 0.3674 0.4497; 0.2656 0.1190 0.3705; 0.2655 0.6191 0.3701; 0.7416 0.8673 0.3598; 0.7416 0.3673 0.3597; 0.7439 0.1220 0.2775; 0.7445 0.6221 0.2773; 0.2612 0.8653 0.2713; 0.2606 0.3653 0.2712", "Sc": "0.1677 0.1741 0.7189; 0.7926 0.8587 0.7154"}}, "notes_on_the_results": {"doubts": ["The film with the dopants in the middle is only metastable. Another, in which the bonds far from them change by 0.34 Å, lies 0.17 eV a cell lower in r²SCAN+rVV10. No barrier towards the lower film was calculated, so this one may only rest on a shoulder on the way there.", "With the dopants in the middle, the bonds of a face's layer change by 0.36 Å, though the film passes our mark, so the values that count from it include that rearrangement.", "The undoped film may have such a lower form too, whether or not its own record has found one, so this doesn't show that the dopants cause it."]}, "run_times": ["a crystal's r²SCAN+rVV10 relaxation in VASP, with steps from PET-MAD (12 atoms): 430 s on 8 vCPUs (AMD EPYC).", "a search of the faces with the learned potential PET-MAD, 4 runs (36 to 72 atoms): 100 to 260 s each on 16 vCPUs (AMD EPYC, Intel Xeon).", "a film's r²SCAN+rVV10 relaxation in VASP, with steps from PET-MAD, 16 runs (36 to 72 atoms): 788 to 2,929 s each on 16 vCPUs (AMD EPYC, Intel Xeon).", "a search of the dopants' sites with the learned potential PET-MAD, 12 runs (71 atoms): 282 to 837 s each on 32 vCPUs (AMD EPYC, Intel Xeon).", "a search of the dopants' sites with the learned potential PET-MAD, 8 runs (71 atoms): 19 to 135 s each on 8 vCPUs (AMD EPYC, Intel Xeon).", "a film's single points in VASP, in r²SCAN+rVV10, r²SCAN, PBEsol and the LDA, with Bader's charges by critic2, 4 runs (71 to 72 atoms): 1,489 to 1,862 s each on 16 vCPUs (AMD EPYC, Intel Xeon).", "a film's one-shot HSE06 single point in VASP, after one in r²SCAN+rVV10, 4 runs (71 to 72 atoms): 925 to 1,124 s each on 16 vCPUs (AMD EPYC, Intel Xeon).", "a crystal's single points in VASP, in r²SCAN+rVV10, r²SCAN, PBEsol and the LDA, with Bader's charges by critic2 (24 atoms): 468 s on 8 vCPUs (AMD EPYC).", "a crystal's one-shot HSE06 single point in VASP, after one in r²SCAN+rVV10, 2 runs (12 to 24 atoms): 135 to 284 s each on 8 vCPUs (AMD EPYC).", "a crystal's r²SCAN+rVV10 relaxation in VASP, with steps from PET-MAD, 2 runs (12 to 40 atoms): 473 to 2,091 s each on 16 vCPUs (AMD EPYC).", "a crystal's single points in VASP, in r²SCAN+rVV10, r²SCAN, PBEsol and the LDA, with Bader's charges by critic2, 2 runs (12 to 40 atoms): 176 to 1,396 s each on 16 vCPUs (AMD EPYC).", "a crystal's one-shot HSE06 single point in VASP, after one in r²SCAN+rVV10 (40 atoms): 729 s on 16 vCPUs (AMD EPYC)."]}